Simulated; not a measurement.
{"formula": "LaPrCr2O8", "space_group": "I-4m2", "property": "effective masses", "method": {"name": "r²SCAN+U without spin–orbit coupling or phonons, as the bare bands' conductivity masses, averaged over each edge's carriers at 300 K", "program": "Our DFT code and BoltzTraP2 26.3.1"}, "notes": ["A carrier's mass is the harmonic mean over directions.", "The distance to the next band is the least at one k-point, among the states within 0.1 eV of the edge.", "A density-of-states mass is that of one band with both spins which would hold as many carriers.", "Real 4f levels, which are left out, can lie within the gap, and then take the place of a band edge.", "The moments are held in their order, which a real crystal may have lost at 300 K. Another order, even of nearly the same energy, can halve or double a heavy mass.", "Values are capped at 50 mₑ. A heavier mass is only rough, and the interpolation's noise can make it far too light.", "These masses can depend strongly on the U, and with the same U two codes differed by a quarter in one of our tests. Real carriers in such a crystal may hop as small polarons, which are left out.", "Coordinates of k are in the reciprocal axes of the conventional cell.", "The remaining notes are on the crystal's structure and ground state.", "Pr is calculated as trivalent, with its 4f electrons held in the core, so their moment and levels are left out. Its PAW file is pslibrary's, regenerated with an added f projector that was set by agreement with VASP.", "Pr's filled 4f level can really lie above the anions' bands, and narrow the gap greatly.", "r²SCAN+U can choose the wrong magnetic order, or give one to a crystal that really has none."], "caution": "Some of these results are doubtful; see the notes after them.", "values": {"electron_mass_mₑ": 4.1, "electron_masses_by_direction_mₑ": {"in the ab plane": "over 50", "along c": 1.5}, "electron_density_of_states_mass_mₑ": 7.9, "effective_density_of_conduction_states_at_300_K_per_cm3": 5.6e+20, "conduction_bottom_at": "zone-boundary point k = (1, 0, 0)", "distance_to_the_next_conduction_band_of_its_spin_eV": 0.79, "distance_to_the_conduction_bottom_of_the_other_spin_eV": 0.02, "hole_mass_mₑ": 4.6, "hole_masses_by_direction_mₑ": {"in the ab plane": 4.6, "along c": 4.7}, "hole_density_of_states_mass_mₑ": 3.1, "effective_density_of_valence_states_at_300_K_per_cm3": 1.4e+20, "valence_top_at": "zone-boundary point k = (1, 0, 0)", "distance_to_the_next_valence_band_of_its_spin_eV": 2.26, "distance_to_the_valence_top_of_the_other_spin_eV": 0.03}, "structure": {"cell": {"a": 7.406, "c": 6.479}, "sites": [["La", "2a", 0, 0, 0], ["Pr", "2c", 0, 0.5, 0.25], ["Cr", "2b", 0, 0, 0.5], ["Cr", "2d", 0, 0.5, 0.75], ["O", "8i", 0.1759, 0, 0.6681], ["O", "8i", 0.3253, 0, 0.0803]], "relaxed_in": "r²SCAN+U (U = 1 eV on Cr)", "starting_structure": "a calculated one from the Alexandria database"}, "ground_state": {"method": "r²SCAN+U", "program": "our DFT code", "energy_above_hull_meV_per_atom": 2, "magnetic_order_without_4f_moments": "ferrimagnetic"}, "notes_on_the_results": {"notes": ["Electrons, whose edge lies at the zone-boundary point k = (1, 0, 0): 53 mₑ in the ab plane and 1.46 along c, with a harmonic mean of 4.14. Their density-of-states mass, that of one band with both spins which would hold as many carriers as all their valleys do, is 7.88 mₑ. At the edge's own wavevector, the next band of its spin lies 0.87 eV higher. Among the states within 0.1 eV of the edge, that vertical distance falls to about 0.79 eV. The other spin's edge lies about 0.02 eV higher.", "The gap of these bands, 0.46 eV, is well under HSE06's, 2.21, but HSE06 can overstate the gaps of such compounds, so either may be the nearer.", "The real crystal may be a metal, without these band edges.", "The remaining notes are on the crystal's structure and ground state.", "Its opposed Cr moments are equal, as in an antiferromagnet, and it counts as ferrimagnetic only because no symmetry relates their sites.", "In our tests on oxides of tetravalent or pentavalent Cr, so narrow a gap in r²SCAN with a U was typically a quarter of HSE06's. So it may be several times too narrow, though the only one that we could set against measurement was too wide."], "on_the_method": {"known_error": "We have no test on magnets or on bands as narrow as its electrons' and holes', whose masses depend strongly on the functional and the U, and whose real carriers often hop as small polarons."}}, "run_times": {"this_property": ["Our DFT code, r²SCAN+U single point with band energies, 4 runs (12 atoms, 6×6×6 k-mesh, spin-polarised): from 9 s (bands at 40 k-points) to 29 s (bands at 320 k-points) on 16 vCPUs (AMD EPYC), summing to 83 s.", "BoltzTraP2, band interpolation and Boltzmann transport (12 atoms, 4 bands, 206 irreducible k-points): 4 s on 4 vCPUs (AMD EPYC).", "Together these used 22 vCPU-minutes."]}}